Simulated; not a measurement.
{"series": "Light impurities in Mo, at vacancies", "what_changes": "the guest", "about": "These values are gathered from the members' own records, and the series may have further members that aren't given here. A pair of members is compared in the methods that have both. The methods disagree on it if two put it in opposite orders, each by more than any stated margin, and it's otherwise too close to tell if one is within that margin. Signs are counted likewise. A percentage is null where the mean size is within the margin. Agreement between methods doesn't show that they're right.", "quantities": [{"quantity": "the static solution energy from the guest's element, with the removed atom going to its own pure element, in eV", "methods_and_checks": [{"for": ["H"], "about": "Calculated in VASP, in an ideal crystal, at r²SCAN's structures, which began from learned potentials' searches. The other methods are single points. A check against measurements of hydrogen in metals met our marks for the heats of solution, solubilities and vacancies' binding or dissociation energies."}, {"for": ["He"], "about": "Calculated in VASP, in an ideal crystal, at r²SCAN's structures, which began from learned potentials' searches. The other methods are single points. A check against measurements of helium in metals had too few cases for a verdict."}, {"for": ["B", "C", "N", "O"], "about": "Calculated in VASP, in an ideal crystal, at r²SCAN's structures, which began from learned potentials' searches. The other methods are single points. A check against measurements of B, C, N or O in metals missed our marks for the heats of solution."}, {"for": ["F", "P", "S", "Cl", "Ar", "Br", "I"], "about": "Calculated in VASP, in an ideal crystal, at r²SCAN's structures, which began from learned potentials' searches. The other methods are single points. We found no sound measurement for this sort of guest and host, so these values are unchecked."}], "members": [{"member": "H", "note": "The guest's element is taken as H₂ gas.", "r²SCAN": 2.66, "r²SCAN+rVV10": 2.74, "PBEsol": 2.39, "RPBE": 2.54}, {"member": "He", "note": "The guest's element is taken as He gas.", "r²SCAN": 4.8, "r²SCAN+rVV10": 4.9, "PBEsol": 4.59, "RPBE": 4.56}, {"member": "B", "note": "The guest's element is taken as α-rhombohedral B.", "r²SCAN": 2.12, "r²SCAN+rVV10": 2.14, "PBEsol": 1.89, "RPBE": 1.95}, {"member": "C", "note": "The guest's element is taken as diamond, which is not its standard state.", "r²SCAN": 2.86, "r²SCAN+rVV10": 2.96, "PBEsol": 2.66, "RPBE": 2.53}, {"member": "N", "note": "The guest's element is taken as N₂ gas.", "r²SCAN": 1.68, "r²SCAN+rVV10": 1.64, "PBEsol": 1.32, "RPBE": 1.88}, {"member": "O", "note": "The guest's element is taken as O₂ gas.", "r²SCAN": 0.14, "r²SCAN+rVV10": 0.12, "PBEsol": 0.0, "RPBE": 0.48}, {"member": "F", "note": "The guest's element is taken as F₂ gas.", "r²SCAN": 1.05, "r²SCAN+rVV10": 1.07, "PBEsol": 1.2, "RPBE": 1.42}, {"member": "P", "note": "The guest's element is taken as P₂ gas, which is not its standard state.", "r²SCAN": -0.9, "r²SCAN+rVV10": -1.11, "PBEsol": -1.47, "RPBE": -0.6}, {"member": "S", "note": "The guest's element is taken as S₂ gas, which is not its standard state.", "r²SCAN": 0.79, "r²SCAN+rVV10": 0.59, "PBEsol": 0.03, "RPBE": 0.89}, {"member": "Cl", "note": "The guest's element is taken as Cl₂ gas.", "r²SCAN": 3.18, "r²SCAN+rVV10": 3.02, "PBEsol": 2.64, "RPBE": 3.32}, {"member": "Ar", "note": "The guest's element is taken as Ar gas.", "r²SCAN": 8.48, "r²SCAN+rVV10": 8.35, "PBEsol": 7.76, "RPBE": 8.41}, {"member": "Br", "note": "The guest's element is taken as Br₂ gas, which is not its standard state. Its own record lists a doubt.", "r²SCAN": 3.49, "r²SCAN+rVV10": 3.28, "PBEsol": 2.67, "RPBE": 3.51}, {"member": "I", "note": "The guest's element is taken as I₂ gas, which is not its standard state. Its own record lists a doubt.", "r²SCAN": 3.57, "r²SCAN+rVV10": 3.3, "PBEsol": 2.75, "RPBE": 3.66}], "agreement": {"margin": 0.03, "all methods": {"on_each_member's_sign": {"agree": 11, "disagree": 0, "too_close_to_tell": 2}, "on_each_pair's_order": {"agree": 72, "disagree": 0, "too_close_to_tell": 6}}, "r²SCAN+rVV10 against r²SCAN": {"on_each_member's_sign": {"agree": 13, "disagree": 0}, "on_each_pair's_order": {"agree": 77, "disagree": 0, "too_close_to_tell": 1}, "mean_difference": -0.0708, "mean_absolute_difference_as_percent_of_the_mean_size": 4.4, "mean_absolute_difference_in_changes_between_members_as_percent_of_their_mean_size": 6.0}, "PBEsol against r²SCAN": {"on_each_member's_sign": {"agree": 11, "disagree": 0, "too_close_to_tell": 2}, "on_each_pair's_order": {"agree": 74, "disagree": 0, "too_close_to_tell": 4}, "mean_difference": -0.422, "mean_absolute_difference_as_percent_of_the_mean_size": 16.2, "mean_absolute_difference_in_changes_between_members_as_percent_of_their_mean_size": 13.7}, "RPBE against r²SCAN": {"on_each_member's_sign": {"agree": 13, "disagree": 0}, "on_each_pair's_order": {"agree": 77, "disagree": 0, "too_close_to_tell": 1}, "mean_difference": 0.0485, "mean_absolute_difference_as_percent_of_the_mean_size": 7.0, "mean_absolute_difference_in_changes_between_members_as_percent_of_their_mean_size": 10.3}}}, {"quantity": "the static binding energy of an interstitial guest to the vacancy, positive where they attract, in eV", "methods_and_checks": [{"for": ["H"], "about": "Calculated in VASP, in an ideal crystal, at r²SCAN's structures, which began from learned potentials' searches. The other methods are single points. A check against measurements of hydrogen in metals met our marks for the heats of solution, solubilities and vacancies' binding or dissociation energies."}, {"for": ["He"], "about": "Calculated in VASP, in an ideal crystal, at r²SCAN's structures, which began from learned potentials' searches. The other methods are single points. A check against measurements of helium in metals had too few cases for a verdict."}, {"for": ["B", "C", "N", "O"], "about": "Calculated in VASP, in an ideal crystal, at r²SCAN's structures, which began from learned potentials' searches. The other methods are single points. A check against measurements of B, C, N or O in metals missed our marks for the heats of solution."}, {"for": ["F", "P", "S", "Cl", "Ar", "Br", "I"], "about": "Calculated in VASP, in an ideal crystal, at r²SCAN's structures, which began from learned potentials' searches. The other methods are single points. We found no sound measurement for this sort of guest and host, so these values are unchecked."}], "members": [{"member": "H", "r²SCAN": 1.04, "r²SCAN+rVV10": 1.07, "PBEsol": 1.04, "RPBE": 0.96}, {"member": "He", "r²SCAN": 3.67, "r²SCAN+rVV10": 3.72, "PBEsol": 3.56, "RPBE": 3.69}, {"member": "B", "r²SCAN": 2.67, "r²SCAN+rVV10": 2.84, "PBEsol": 2.74, "RPBE": 2.35}, {"member": "C", "r²SCAN": 1.65, "r²SCAN+rVV10": 1.72, "PBEsol": 1.63, "RPBE": 1.49}, {"member": "N", "r²SCAN": 1.98, "r²SCAN+rVV10": 2.05, "PBEsol": 1.94, "RPBE": 1.84}, {"member": "O", "r²SCAN": 2.73, "r²SCAN+rVV10": 2.8, "PBEsol": 2.71, "RPBE": 2.59}, {"member": "F", "r²SCAN": 3.47, "r²SCAN+rVV10": 3.56, "PBEsol": 3.44, "RPBE": 3.33}, {"member": "P", "r²SCAN": 6.92, "r²SCAN+rVV10": 7.19, "PBEsol": 7.09, "RPBE": 6.37}, {"member": "S", "r²SCAN": 5.64, "r²SCAN+rVV10": 5.88, "PBEsol": 5.84, "RPBE": 5.29}, {"member": "Cl", "r²SCAN": 6.08, "r²SCAN+rVV10": 6.28, "PBEsol": 6.11, "RPBE": 5.72}, {"member": "Ar", "r²SCAN": 7.48, "r²SCAN+rVV10": 7.67, "PBEsol": 7.41, "RPBE": 7.23}, {"member": "Br", "note": "Its own record lists a doubt.", "r²SCAN": 8.23, "r²SCAN+rVV10": 8.49, "PBEsol": 8.33, "RPBE": 7.76}, {"member": "I", "note": "Its own record lists a doubt.", "r²SCAN": 10.53, "r²SCAN+rVV10": 10.84, "PBEsol": 10.51, "RPBE": 9.76}], "agreement": {"margin": 0.03, "all methods": {"on_each_member's_sign": {"agree": 13, "disagree": 0}, "on_each_pair's_order": {"agree": 77, "disagree": 1}}, "r²SCAN+rVV10 against r²SCAN": {"on_each_member's_sign": {"agree": 13, "disagree": 0}, "on_each_pair's_order": {"agree": 77, "disagree": 1}, "mean_difference": 0.155, "mean_absolute_difference_as_percent_of_the_mean_size": 3.3, "mean_absolute_difference_in_changes_between_members_as_percent_of_their_mean_size": 3.3}, "PBEsol against r²SCAN": {"on_each_member's_sign": {"agree": 13, "disagree": 0}, "on_each_pair's_order": {"agree": 77, "disagree": 0, "too_close_to_tell": 1}, "mean_difference": 0.02, "mean_absolute_difference_as_percent_of_the_mean_size": 1.4, "mean_absolute_difference_in_changes_between_members_as_percent_of_their_mean_size": 3.0}, "RPBE against r²SCAN": {"on_each_member's_sign": {"agree": 13, "disagree": 0}, "on_each_pair's_order": {"agree": 78, "disagree": 0}, "mean_difference": -0.285, "mean_absolute_difference_as_percent_of_the_mean_size": 6.0, "mean_absolute_difference_in_changes_between_members_as_percent_of_their_mean_size": 7.2}}}]}